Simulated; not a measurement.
{"material": "amorphous SiO₂/largely crystalline HfO₂ with an oxide layer of 50% Ba and 50% Ga", "family": "dipole layers between amorphous silica and largely crystalline hafnia", "design": {"dopant": "Ga", "codopant": "Ba", "share": 50}, "added_cations_1e14_per_cm2": {"Ba": 3.63, "Ga": 3.63}, "method": "Learned potentials made this structure. NEP89 quenched the two films, and PET-MAD relaxed them, and then, with every mass set to 25 u, melted the middle of the stack at 5000 K, held it at 3200 K for 4.5 ps, cooled it to 1400 K in 9 ps and then to 100 K, and relaxed it. r²SCAN at 500 eV (PAW, Γ point, dipole correction) then relaxed it for up to 12 steps, towards 0.12 eV/Å. Atoms tagged 0 stayed where the potentials put them, and those tagged 2 moved as one body. The undoped stacks' and crystalline oxides' values were calculated beforehand in the DFT code, with the same PAW files. A threshold shift is the vacuum step of a blank, which is the same stack with a layer of HfO₂, less this stack's.", "check_against_measurements": "This method missed its check: for six elements, differences between mean shifts were 0.32 V off, where 0.25 was allowed and predicting no change gives 0.44. That supports a large change's direction, and not its size. The other quantities are unchecked. No measured shift was compared for Ba. No measured shift was compared for Ga.", "limits": "There is no silicon channel, gate metal or fixed charge, and the layer was put at the interface by hand. The potentials have no explicit long-range electrostatics. PET-MAD's energies favour large dipoles more than r²SCAN's do, so it probably exaggerates differences between layers. The slab's free faces can set its gap. The melt's height is fixed by an assumed volume for each oxide, which the added thickness mostly repeats.", "note": "This is one small glass. Its step scatters from glass to glass by 0.6 to 1.2 V, depending on the layer, so only the mean of many is a prediction. A state's shares are as the DFT code divides it among the atoms, and another division would give other shares.", "zero_of_the_shifts": "The blank only adds HfO₂ to HfO₂, which should shift nothing, yet its vacuum step lies 0.26 ± 0.05 V from that of the stack with no layer, for an unknown cause. So the zero of these shifts is unsure by about that much, and those from the blank were mostly more negative than the measured ones.", "threshold_shift_of_all_cells_V": {"mean": -0.695, "standard_error": 0.082, "cells": 128, "mean_from_the_stack_with_no_layer": -0.43}, "r2SCAN": {"vacuum_step_hafnia_less_silica_eV": -0.927, "slab_gap_eV": 4.261, "highest_filled_state_shares": {"O": 0.94, "Si": 0.02, "Hf": 0.01, "Ba": 0.01, "Ga": 0.02}, "lowest_empty_state_shares": {"O": 0.56, "Si": 0.01, "Hf": 0.27, "Ba": 0.06, "Ga": 0.09}, "threshold_shift_V": -0.763, "largest_force_left_eV_per_angstrom": 0.224, "dopants": {"Ba": {"effective_coordination_number": 5.56, "oxygen_bond_angstrom": 2.736, "share_of_its_oxygens_on_Si": 0.38, "share_of_its_oxygens_on_Hf": 0.62}, "Ga": {"effective_coordination_number": 4.22, "oxygen_bond_angstrom": 1.874, "share_of_its_oxygens_on_Si": 0.19, "share_of_its_oxygens_on_Hf": 0.75}}, "Si_O_Si_bridges": 46, "oxygens_on_one_Si": 5, "O_O_bonds": 0}, "structure_from_the_learned_potentials": {"cell_angstrom": [10.5, 10.5, 29.0], "elements": "O O O O O O O O O Si O O Si Si O Si Si Si O O O O O O O Si O O O O O Si O O O O O O O O O O Si Si Si O Si O O O Si O O O Si Si O O Si Si Si O Si O Si Si O O Si O Si Si O Hf O O O O O O O Hf Hf O O O Hf Hf O Hf O O O Hf Hf O Hf O O O Hf O O O O O O Hf O O O O Hf O O Hf O Hf Hf O O O O Hf O Hf O O O O O Hf O Hf Hf O Hf Hf O Hf O Hf O O Ba Ga O O O O O Ba Ba Ga O O Ga O O Ga Ba O", "tags": "100100010010101110101101110110001101111000110010000000101110111110110000222121121221112121122211111112121211212221111122122112111222221221222122111111111111111111", "positions_angstrom": [[2.52, 2.625, 10.101], [7.977, 2.748, 6.797], [0.426, 9.484, 7.379], [2.67, 9.601, 12.194], [2.584, 2.646, 5.669], [4.185, 0.449, 6.13], [9.515, 9.741, 5.192], [1.569, 5.738, 9.795], [2.039, 4.202, 7.696], [7.746, 1.691, 7.992], [10.419, 9.543, 12.061], [6.371, 1.012, 7.535], [2.443, 1.107, 9.442], [0.568, 9.525, 5.753], [5.403, 5.918, 14.588], [5.386, 5.297, 9.599], [1.434, 5.88, 11.415], [9.56, 9.828, 8.167], [6.241, 10.126, 10.231], [1.297, 8.131, 5.255], [8.469, 6.025, 10.155], [3.972, 0.586, 9.612], [8.597, 4.931, 5.555], [8.055, 8.267, 11.525], [7.489, 2.032, 9.567], [2.366, 2.858, 11.693], [0.085, 3.268, 6.167], [6.155, 3.811, 13.224], [6.014, 6.66, 10.302], [8.351, 9.051, 7.411], [9.152, 0.88, 7.997], [5.559, 10.349, 6.788], [3.776, 2.795, 12.525], [7.288, 6.026, 12.545], [2.138, 6.81, 7.431], [1.414, 0.272, 10.36], [9.528, 9.296, 9.656], [6.065, 1.84, 11.685], [1.789, 4.346, 12.005], [9.245, 4.48, 8.139], [2.243, 1.184, 7.822], [7.773, 6.522, 7.506], [7.416, 6.828, 11.149], [3.487, 8.304, 11.711], [9.147, 3.828, 6.631], [1.614, 5.299, 5.372], [5.266, 3.195, 12.024], [8.038, 7.598, 5.17], [1.598, 0.23, 5.42], [6.657, 4.666, 8.766], [1.607, 3.85, 6.177], [4.051, 5.562, 8.689], [10.165, 6.702, 6.535], [6.602, 9.758, 5.648], [6.984, 0.971, 10.708], [1.216, 6.734, 6.096], [1.595, 9.404, 16.489], [2.536, 6.982, 11.854], [4.826, 9.73, 9.525], [2.69, 1.112, 6.252], [6.632, 5.256, 13.842], [0.06, 6.167, 12.152], [9.082, 9.492, 11.176], [3.992, 8.524, 10.183], [1.309, 0.041, 12.192], [8.066, 5.465, 8.687], [5.074, 4.239, 10.8], [8.326, 0.426, 11.454], [8.619, 6.443, 6.134], [5.19, 9.317, 8.02], [2.451, 5.576, 8.444], [8.099, 9.102, 5.799], [5.587, 3.956, 22.013], [4.117, 7.457, 23.4], [2.822, 2.21, 23.775], [4.307, 5.684, 20.044], [5.264, 9.206, 23.826], [6.934, 5.691, 20.17], [9.691, 10.044, 16.067], [8.117, 3.958, 21.823], [9.505, 9.301, 19.794], [6.704, 5.706, 22.304], [1.453, 2.209, 22.3], [1.592, 2.45, 20.178], [6.872, 7.556, 18.292], [7.181, 4.473, 17.908], [1.454, 9.208, 22.298], [0.408, 5.735, 18.406], [0.015, 2.206, 23.827], [3.282, 0.274, 19.689], [1.833, 7.42, 18.12], [2.822, 9.211, 23.773], [2.821, 5.712, 23.774], [4.117, 0.456, 23.403], [8.182, 4.098, 19.611], [2.842, 7.122, 15.138], [3.183, 3.942, 19.623], [9.567, 1.062, 18.436], [1.722, 5.72, 20.13], [4.118, 2.086, 19.52], [3.382, 8.477, 16.627], [2.867, 7.458, 21.816], [8.025, 2.249, 16.209], [5.262, 5.706, 23.826], [1.724, 9.019, 20.138], [8.072, 5.709, 23.78], [7.334, 2.244, 20.049], [9.074, 4.019, 16.059], [0.337, 3.959, 22.014], [6.964, 9.234, 20.199], [0.338, 7.459, 22.013], [0.016, 9.208, 23.826], [9.368, 7.458, 23.406], [10.223, 3.491, 14.621], [1.661, 0.42, 18.548], [5.667, 5.77, 18.498], [0.022, 5.484, 16.425], [0.581, 9.111, 18.403], [4.116, 3.956, 23.404], [8.117, 0.458, 21.821], [9.797, 7.508, 18.128], [8.073, 2.21, 23.781], [8.119, 7.457, 21.822], [0.757, 2.254, 18.34], [9.447, 5.728, 19.848], [6.704, 2.208, 22.306], [4.287, 10.128, 17.859], [1.155, 10.399, 13.895], [7.883, 4.994, 14.8], [2.867, 0.458, 21.817], [5.589, 0.458, 22.014], [9.37, 0.457, 23.404], [0.338, 0.458, 22.01], [1.452, 5.71, 22.3], [3.121, 7.36, 19.772], [5.264, 2.207, 23.83], [6.705, 9.208, 22.303], [8.17, 0.359, 19.744], [5.591, 7.457, 22.013], [9.367, 3.957, 23.407], [8.073, 9.21, 23.779], [8.384, 7.53, 19.648], [2.864, 3.958, 21.819], [0.014, 5.708, 23.828], [9.443, 3.784, 12.391], [4.529, 7.494, 14.32], [1.337, 1.775, 12.322], [4.383, 7.355, 18.024], [4.412, 4.304, 17.914], [4.892, 8.85, 15.475], [9.731, 3.733, 18.258], [5.566, 2.128, 17.295], [0.314, 7.848, 14.351], [8.52, 0.646, 16.834], [4.77, 8.017, 12.618], [4.343, 9.036, 20.07], [5.728, 9.065, 18.635], [7.132, 0.012, 17.974], [1.214, 1.968, 16.388], [0.827, 0.386, 15.577], [2.146, 4.327, 15.389], [1.803, 4.076, 18.098]]}, "structure_after_r2SCAN": {"cell_angstrom": [10.5, 10.5, 29.0], "elements": "O O O O O O O O O Si O O Si Si O Si Si Si O O O O O O O Si O O O O O Si O O O O O O O O O O Si Si Si O Si O O O Si O O O Si Si O O Si Si Si O Si O Si Si O O Si O Si Si O Hf O O O O O O O Hf Hf O O O Hf Hf O Hf O O O Hf Hf O Hf O O O Hf O O O O O O Hf O O O O Hf O O Hf O Hf Hf O O O O Hf O Hf O O O O O Hf O Hf Hf O Hf Hf O Hf O Hf O O Ba Ga O O O O O Ba Ba Ga O O Ga O O Ga Ba O", "tags": "100100010010101110101101110110001101111000110010000000101110111110110000222121121221112121122211111112121211212221111122122112111222221221222122111111111111111111", "positions_angstrom": [[2.504, 2.631, 10.056], [7.977, 2.748, 6.797], [0.426, 9.484, 7.379], [2.457, 9.221, 12.035], [2.584, 2.646, 5.669], [4.185, 0.449, 6.13], [9.515, 9.741, 5.192], [1.567, 5.733, 9.79], [2.039, 4.202, 7.696], [7.746, 1.691, 7.992], [10.385, 9.666, 12.138], [6.371, 1.012, 7.535], [2.473, 1.113, 9.423], [0.568, 9.525, 5.753], [5.73, 6.308, 14.682], [5.388, 5.312, 9.598], [1.598, 5.868, 11.418], [9.56, 9.828, 8.167], [6.232, 10.229, 10.269], [1.297, 8.131, 5.255], [8.508, 6.064, 10.126], [4.004, 0.619, 9.597], [8.597, 4.931, 5.555], [8.073, 8.287, 11.527], [7.484, 2.07, 9.552], [2.33, 2.816, 11.651], [0.085, 3.268, 6.167], [5.821, 4.02, 13.369], [6.04, 6.675, 10.282], [8.351, 9.051, 7.411], [9.152, 0.88, 7.997], [5.559, 10.349, 6.788], [3.755, 2.698, 12.452], [7.351, 5.949, 12.462], [2.138, 6.81, 7.431], [1.485, 0.233, 10.336], [9.546, 9.342, 9.679], [6.21, 2.024, 11.771], [1.79, 4.305, 11.99], [9.245, 4.48, 8.139], [2.243, 1.184, 7.822], [7.773, 6.522, 7.506], [7.445, 6.849, 11.119], [3.594, 8.178, 11.636], [9.147, 3.828, 6.631], [1.614, 5.299, 5.372], [5.223, 3.27, 12.063], [8.038, 7.598, 5.17], [1.598, 0.23, 5.42], [6.657, 4.666, 8.766], [1.607, 3.85, 6.177], [4.051, 5.562, 8.689], [10.165, 6.702, 6.535], [6.602, 9.758, 5.648], [6.998, 1.065, 10.745], [1.216, 6.734, 6.096], [1.756, 9.699, 16.456], [2.973, 6.666, 11.749], [4.861, 9.764, 9.525], [2.69, 1.112, 6.252], [6.682, 5.356, 13.845], [0.32, 6.329, 12.231], [9.083, 9.542, 11.204], [4.069, 8.516, 10.126], [1.368, -0.006, 12.118], [8.066, 5.465, 8.687], [5.061, 4.268, 10.805], [8.323, 0.47, 11.46], [8.619, 6.443, 6.134], [5.19, 9.317, 8.02], [2.451, 5.576, 8.444], [8.099, 9.102, 5.799], [6.067, 4.236, 21.9], [4.597, 7.737, 23.288], [3.302, 2.49, 23.663], [4.758, 5.972, 19.911], [5.744, 9.486, 23.713], [7.376, 5.982, 20.034], [9.851, 10.464, 15.443], [8.596, 4.238, 21.71], [9.933, 9.542, 19.883], [7.184, 5.986, 22.191], [1.933, 2.489, 22.188], [2.008, 2.762, 20.04], [7.271, 7.844, 18.168], [7.66, 4.828, 17.748], [1.934, 9.488, 22.186], [0.864, 6.119, 18.277], [0.495, 2.486, 23.714], [3.772, 0.555, 19.612], [2.216, 7.759, 18.072], [3.302, 9.491, 23.66], [3.3, 5.992, 23.662], [4.597, 0.736, 23.29], [8.607, 4.362, 19.495], [3.084, 7.41, 15.137], [3.592, 4.227, 19.492], [10.128, 0.957, 18.166], [2.184, 5.991, 20.009], [4.564, 2.377, 19.428], [3.619, 8.816, 16.557], [3.347, 7.738, 21.703], [8.297, 2.462, 16.242], [5.742, 5.986, 23.713], [2.214, 9.34, 20.072], [8.551, 5.989, 23.667], [7.835, 2.489, 19.922], [9.247, 4.254, 16.104], [0.817, 4.239, 21.901], [7.41, 9.527, 20.078], [0.818, 7.739, 21.9], [0.495, 9.488, 23.713], [9.848, 7.738, 23.293], [10.438, 3.708, 14.675], [2.177, 0.728, 18.476], [6.066, 6.058, 18.34], [0.223, 5.743, 16.412], [0.946, 9.522, 18.467], [4.596, 4.236, 23.291], [8.597, 0.738, 21.709], [10.196, 7.897, 18.049], [8.553, 2.49, 23.668], [8.598, 7.737, 21.709], [1.2, 2.505, 18.172], [9.894, 5.984, 19.658], [7.184, 2.488, 22.193], [4.688, 10.411, 17.763], [1.599, 10.478, 13.797], [7.964, 4.897, 14.682], [3.347, 0.738, 21.704], [6.069, 0.738, 21.901], [9.85, 0.737, 23.292], [0.818, 0.738, 21.897], [1.932, 5.99, 22.187], [3.579, 7.639, 19.663], [5.744, 2.487, 23.718], [7.185, 9.488, 22.19], [8.62, 0.6, 19.609], [6.071, 7.737, 21.9], [9.847, 4.237, 23.295], [8.553, 9.49, 23.666], [8.785, 7.786, 19.541], [3.344, 4.238, 21.707], [0.494, 5.988, 23.716], [9.543, 3.907, 12.477], [4.747, 7.794, 14.283], [1.251, 1.763, 12.215], [4.749, 7.626, 17.848], [4.838, 4.557, 17.812], [5.052, 9.249, 15.326], [10.048, 3.743, 18.181], [5.842, 2.327, 17.071], [0.487, 8.082, 14.418], [8.866, 0.812, 16.637], [4.91, 8.187, 12.546], [4.826, 9.288, 19.951], [6.152, 9.351, 18.488], [7.536, 0.235, 17.856], [1.661, 2.166, 16.226], [1.098, 0.639, 15.384], [2.308, 4.566, 15.191], [2.171, 4.359, 17.941]]}, "run_times": ["melt and quench of 2 cells with the learned potential PET-MAD, 64 runs (162 atoms): 2,363 to 5,085 s each on 4 vCPUs (AMD EPYC, Intel Xeon).", "r²SCAN relaxation, 128 runs (162 atoms): 105 to 721 s each on 16 vCPUs (AMD EPYC, Intel Xeon).", "HSE06 single point, 4 runs (162 atoms): 420 to 1,134 s each on 16 vCPUs (AMD EPYC, Intel Xeon)."]}